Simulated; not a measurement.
{"formula": "Cs2(N3)Br", "space_group": "P4/mbm", "property": "lattice thermal conductivity", "of": {"temperature_K": 600}, "method": {"name": "the phonons' Boltzmann equation with three-phonon, four-phonon and isotope scattering, and wave-like tunnelling between branches, on forces from r²SCAN+rVV10", "program": "The DFT code, phono3py 4.13 and FourPhonon 1.3, with our own scripts for the force constants", "known_error": "In our tests near 300 K, some in PBEsol, crystals that were too anharmonic for this method or had imaginary modes came out at 0.3 to 4 times the measured value."}, "notes": ["The crystal is taken as perfectly ordered, and any mixing of its elements on one kind of site, as in a solid solution, would usually lower the conductivity, and greatly if their masses differ widely.", "Wavevectors q are in the reciprocal axes of the conventional cell.", "The remaining notes are on the crystal's structure and ground state.", "r²SCAN makes azides too stable beside N₂. So an azide can seem stable though the real one would release energy by giving off N₂.", "The gap in r²SCAN+rVV10 is typically 20 to 30% too narrow, by our tests."], "caution": "Some of these results are doubtful; see the notes after them.", "structure": {"cell": {"a": 6.266, "c": 8.15}, "sites": [["Cs", "4e", 0, 0, 0.2462], ["N", "2c", 0, 0.5, 0.5], ["N", "4h", 0.1329, 0.6329, 0.5], ["Br", "2d", 0, 0.5, 0]], "relaxed_in": "r²SCAN+rVV10", "starting_structure": "a calculated one from the Materials Cloud three-dimensional crystals database, as copied in the data set Massive Atomic Diversity"}, "values": {"conductivity_W_per_m_K": null}, "ground_state": {"method": "r²SCAN+rVV10", "program": "dft", "energy_above_hull_meV_per_atom": 0, "magnetic_order": "none"}, "notes_on_the_results": {"notes": ["The conductivity isn't settled, since in displacements as large as thermal motion's at 600 K the cubic forces are 30.3% of the harmonic ones, and we trust force constants of the lattice at rest only up to 30%. The fitted force constants give no imaginary phonon.", "Its phonons' widths are on average 39.8% of their frequencies, counting none as over 100%, where we trust this perturbation theory only up to 8%. Without four-phonon scattering, whose calculated rates are unsure once they are so high, the mean width would be 10.3%. The solution itself came to 1.02 W/(m K), as a mean over directions. That and the figures below may be far off, and count as no values. In our tests, crystals that were too anharmonic mostly came out at 0.4 to 0.9 times their measured conductivities, but CuI at 4 times. The force constants were fitted to the forces in 76 randomly displaced supercells, with Born charges found by perturbation theory with r²SCAN.", "By direction, the solution came to 1.42 W/(m K) in the plane of a and b, and 0.24 along c.", "The heat capacity is 1.40 MJ/(m³ K). In displacements as large as classical thermal motion's, the cubic forces are 30% of the harmonic ones. The strongest bonds set that figure, which says little of a loosely held atom. Over all the modes, most of which carry little heat, the phonons' widths are on average 39.8% of their frequencies, and would be 10.3% without four-phonon scattering. Four-phonon collisions make 53% of the scattering of those that carry the heat.", "Half of the heat is carried by phonons below 28 cm⁻¹, and nine tenths below 68, in a spectrum that reaches 2118 and whose widest gap runs from 1363 to 2092. Half is carried by free paths of over 2.5 nm, in modes that hold 0.99% of the heat capacity. Half is carried by phonons that are faster than 1.5 km/s, and half by those that live longer than 1.6 ps. These medians follow whichever modes still carry the heat, so more scattering can raise them. Those figures are of the mean over directions. In the worst one, half of the heat is carried by modes that hold 0.26% of the heat capacity, and the carriers' velocities have a median component that way of 1.3 km/s, and their lifetimes a median of 2.3 ps. In the best, those are 0.74%, 1.1 km/s and 1.3 ps.", "By frequency, in steps of 10 cm⁻¹ from zero, the shares of the heat are 9, 28, 15, 15, 7, 7, 10 and 5%, with 4% above 80. By branch, counted from the lowest at each wavevector, the first 6 carry 18, 25, 26, 2, 2 and 2%, and the other 30 together 26%.", "These are the 8 modes with the largest shares of the heat on this mesh of 847 wavevectors, each with its number of equivalent wavevectors, its frequency, speed and lifetime, and their joint share: branch 3 at q = (0, 0, 1/7), ×2, 16 cm⁻¹, 2.8 km/s, 22 ps, 6.9%; branch 2 at q = (1/11, 0, 0), ×4, 8 cm⁻¹, 1.6 km/s, 33 ps, 5.8%; branch 3 at q = (1/11, 0, 0), ×4, 14 cm⁻¹, 2.8 km/s, 6.8 ps, 3.4%; branch 3 at q = (1/11, 1/11, 0), ×4, 20 cm⁻¹, 2.8 km/s, 6.0 ps, 2.7%; branch 1 at q = (1/11, 0, 1/7), ×8, 12 cm⁻¹, 1.5 km/s, 9.1 ps, 2.6%; branch 3 at q = (1/11, 0, 1/7), ×8, 21 cm⁻¹, 2.7 km/s, 2.6 ps, 2.5%; branch 2 at q = (1/11, 1/11, 1/7), ×8, 14 cm⁻¹, 1.5 km/s, 8.5 ps, 2.1%; branch 2 at q = (1/11, 0, 1/7), ×8, 12 cm⁻¹, 1.6 km/s, 6.2 ps, 2.0%. The modes nearest Γ also stand for the longer waves that the mesh misses, so their shares, and those of the lowest frequencies, depend on the mesh. The four-phonon rates are sampled at random, so the lifetime and share of a mode that is scattered mostly that way can be far off.", "It would be 34% higher without four-phonon scattering, the same with one isotope of each element, and the same by relaxation times, which treat every collision as resisting the flow. Tunnelling between modes gives 84% of it, or 0.87 W/(m K), which is left out of the shares of the heat above. Our own correction for the longest sound waves, which phono3py's mesh samples poorly, gives 2% of the conductivity. In grains of 100 nm, whose walls scatter every phonon, it is 1.01 W/(m K), or 99% as much. That includes 0.87 W/(m K) of tunnelling, which was calculated again with the walls' scattering added to the modes' widths. Of the heat in those grains, tunnelling aside, half is carried below 31 cm⁻¹ and nine tenths below 70, and the lowest three branches carry 65%. With tunnelling, the conductivity within such a grain is 1.41 W/(m K) along a, 1.41 along b and 0.21 along c. Tunnelling isn't calculated again for the mean values without four-phonon scattering and with one isotope of each element, but is held at 0.87 W/(m K).", "By the fitted force constants, the lowest optical mode at Γ is 45 cm⁻¹, moving the atoms mostly perpendicular to c, with 97% of its kinetic energy on Cs; and the lowest mode of the waves that double the cell, at Z, is 30 cm⁻¹, moving the atoms mostly perpendicular to c, with 71% of its kinetic energy on Cs and 28% on Br. Under 40 cm⁻¹ the fit can be off by tens of cm⁻¹, and can hide a weak instability. A mode can be low because its atoms are heavy, so these shares needn't show which atom is held most loosely.", "At 600 K its phonons are strongly damped. Heat then also shifts their frequencies, which is left out, and can change the value by a third or more. The widths and the four-phonon share may be too high, and the conductivity too low, since the crystal has stiff bonds, with phonons up to 2118 cm⁻¹, and where such bonds swing, as in a molecular ion, this method can overstate four-phonon scattering.", "A separate calculation of its harmonic spectrum, by frozen waves, found no imaginary mode at its own wavevectors."]}, "run_times": {"this_property": ["Drawing of randomly displaced supercells: 2 s on 4 vCPUs (AMD EPYC).", "r²SCAN+rVV10 single point, 60 runs: from 6 s (60 atoms, 2 k-points) to 20 s (60 atoms, 2×2×2 k-mesh) on 16 vCPUs (AMD EPYC), summing to 9.3 min.", "r²SCAN+rVV10 single point, 20 runs: from 11 s to 15 s (both of those: 36 atoms, 4 k-points) on 4 vCPUs, summing to 4.5 min.", "r²SCAN DFPT permittivity and Born charges with their ground state (12 atoms, 36 k-points, further k-points of its own for the field's response): 10 s on 16 vCPUs (AMD EPYC).", "phono3py and FourPhonon, phonon Boltzmann transport with three-phonon scattering and randomly sampled four-phonon processes, after a fit of force constants to given forces (12 atoms, 847 three-phonon q-points): 3.3 min on 16 vCPUs (AMD EPYC).", "Together these used 3.7 vCPU-hours."]}}